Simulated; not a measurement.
{"formula": "Tl6SBr4", "space_group": "P4/mnc", "property": "band gap", "method": {"name": "HSE06, without phonons or spin–orbit coupling, but for the values that name the coupling", "program": "dft", "known_error": "In our tests on ten halides of Tl or Pb, HSE06 without spin–orbit coupling missed the measured gap by 0.3 eV on average, either way."}, "notes": ["The change that spin–orbit coupling makes to the gap is from HSE06 made self-consistent with it.", "In our tests on five halides of Tl or Pb, HSE06's gap with the coupling was 0.4 to 1.0 eV narrower than the measured one."], "structure": {"cell": {"a": 8.625, "c": 9.327}, "sites": [["Tl", "4e", 0, 0, 0.3053], ["Tl", "8h", 0.1152, 0.3219, 0], ["S", "2a", 0, 0, 0], ["Br", "8g", 0.1628, 0.6628, 0.25]], "relaxed_in": "r²SCAN+rVV10", "starting_structure": "a calculated one from the Materials Project"}, "values": {"band_gap_eV": 2.08, "gap_type": "direct", "valence_top_at": "Γ", "conduction_bottom_at": "Γ", "least_direct_gap_eV": 2.08, "band_gap_with_spin_orbit_eV": 1.86, "least_direct_gap_with_spin_orbit_eV": 1.86}, "ground_state": {"method": "r²SCAN+rVV10", "program": "dft", "energy_above_hull_meV_per_atom": 0, "band_gap_eV": 1.81, "band_gap_with_spin_orbit_eV": 1.58, "magnetic_order": "none"}, "run_times": {"this_property": ["HSE06 single point with band energies (22 atoms, 3×3×3 k-mesh, bands at 2 k-points): 38 s on 32 vCPUs (AMD EPYC).", "HSE06 single point (22 atoms, 8 k-points): 14 s on 16 vCPUs (AMD EPYC).", "HSE06+SOC single point (22 atoms, 8 k-points): 65 s on 32 vCPUs (AMD EPYC).", "Together these used 59 vCPU-minutes."]}}